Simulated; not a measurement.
{"material": "amorphous Si₀.₆Zr₀.₄O₂ on Si", "family": "amorphous insulators on silicon, germanium and other cubic channels", "design": {"channel": "Si", "host": "Si", "guest": "Zr", "share": 0.4, "nitrogen": 0}, "what": "one periodic stack of amorphous Si₀.₆Zr₀.₄O₂ and Si(001), with two interfaces", "formula": "Zr16O96Si112", "method": "A stack is periodic, with two abrupt interfaces on Si(001), and has no native oxide, interlayer, hydrogen or fixed charge. The insulator has just enough extra anions to take the electrons of the faces' cut bonds. The insulator was melted and quenched between the faces by the learned potential PET-MAD, with every mass set to 25 u, under restraints that keep the channel whole, its back bonds free of anions, the anions apart and the film unpolarised. Then r²SCAN relaxed it for up to about eight steps at one k-point, with the channel's inner planes held, and lined up the two sides by the potentials at their atoms. The insulator's edges are medians over 6 cells of the glass alone, which PET-MAD quenched and r²SCAN relaxed. They are from PBE0 with 1/ε∞ of exact exchange, in one snapshot of PET-MAD's zero-point and 300 K vibrations. The channel's edges are HSE06's at r²SCAN's lattice, with the valence edge raised as spin–orbit coupling raises r²SCAN's. The code is our DFT code, but for the channel's lattice and spin–orbit shift and the glass's ε∞, which are VASP's.", "check_against_measurements": {"summary": "This method failed its check, against internal photoemission from one group on 12 channels and photoemission from seven groups on silicon. Between channels, a change in the insulator's conduction edge over the channel's valence edge was 0.68 eV off (root mean square), where 0.5 was allowed and predicting no change gives 0.70. A change of insulator was 0.69 eV off for electrons, against 0.64, and 0.87 for holes, against 0.92. Without silica, both were about twice as far off as predicting no change. Against internal photoemission, the conduction edges of insulators other than silica lay 0.5 eV too low on silicon, on average, and 0.5 eV too high on germanium. Barriers for holes were 0.7 eV too high on average, and Al₂O₃'s and HfO₂'s on silicon 0.9 to 2.3 eV too high. Nine of the alloy channels weren't compared, SiGe among them. The channel's gap, which the barrier for electrons subtracts, is unchecked, as are the density, the permittivity and the bonds.", "properties": {}}, "caveats": ["The potential feels no long-range field, and it sets where the ions near the interface end up, and so the interface's dipole. Melting eight pairs again in r²SCAN moved their mean barriers by up to 0.7 eV, and the standard errors leave that out.", "A stack has a gap if r²SCAN gives it over 0.3 eV at its one k-point. The others are averaged in, and the mean is unsound if they are the majority.", "By our own rule, a cell is partly crystallised if its cations' strongest Bragg peak is over half a perfect crystal's. Glassy ones have 0.15 to 0.4 of it, and some lie between.", "The hybrid's gaps of these glasses can miss those of real films by about 2 eV either way. Silica's is 9.9 eV against a measured 8.9 (Afanas'ev and Stesmans, 2000)."], "against_photoemission": "This very pair wasn't compared. In the check's Si₀.₆Hf₀.₄O₂ on Si, the insulator's conduction edge over the channel's valence edge is 0.28 eV above one group's measured value, and the barrier for holes is 1.22 eV above one group's measured value. In the check's SiO₂ on Si, the insulator's conduction edge over the channel's valence edge is 0.11 eV below the median of 3 series of measurements (whose values span 0.2 eV), and the barrier for holes is 1.13 eV above the median of 5 series of measurements (whose values span 0.5 eV). This design may miss by another amount.", "this_stack": {"electron_barrier_ev": 1.909, "hole_barrier_ev": 4.727, "r2scan_gap_at_one_k_point_ev": 1.235}, "mean_of_all_stacks": {"electron_barrier_ev": 2.07, "hole_barrier_ev": 4.562, "percent_with_a_gap": 100.0}, "partly_crystallised": false, "strongest_bragg_peak_of_the_cations": 0.197, "mean_atom_of_the_channel_faces": {"bonds_to_insulator_anions": 2.0, "bonds_to_insulator_cations": 0.0, "bonds_along_the_face": 0.0, "share_with_under_four_bonds": 0.0}, "largest_force_left_ev_angstrom": 0.11, "quench_ps": 13.8, "structure_from_learned_potential": {"lattice_angstrom": [[10.88, 0.0, 0.0], [0.0, 10.88, 0.0], [0.0, 0.0, 32.912]], "sites_fractional": [["Si", 0.0264, 0.0219, 0.4119], ["Si", 0.2162, 0.2418, 0.4167], ["Si", 0.9808, 0.4841, 0.4128], ["Si", 0.2813, 0.7537, 0.412], ["Si", 0.4752, 0.9709, 0.418], ["Si", 0.7863, 0.2644, 0.416], ["Si", 0.5233, 0.518, 0.4089], ["Si", 0.7214, 0.7292, 0.4115], ["Si", 0.1215, 0.377, 0.3708], ["Si", 0.372, 0.1282, 0.379], ["Si", 0.1323, 0.8704, 0.3744], ["Si", 0.3842, 0.6242, 0.3669], ["Si", 0.6318, 0.3646, 0.3747], ["Si", 0.8823, 0.1254, 0.371], ["Si", 0.6202, 0.8783, 0.3726], ["Si", 0.8744, 0.6287, 0.3729], ["Si", 0.0003, 0.2517, 0.3291], ["Si", 0.2533, 0.0019, 0.3329], ["Si", 0.0018, 0.752, 0.332], ["Si", 0.2499, 0.4997, 0.3301], ["Si", 0.4985, 0.2465, 0.3337], ["Si", 0.7503, 0.001, 0.3317], ["Si", 0.5041, 0.7548, 0.3284], ["Si", 0.7504, 0.4977, 0.3317], ["Si", 0.125, 0.125, 0.2892], ["Si", 0.375, 0.375, 0.2892], ["Si", 0.125, 0.625, 0.2892], ["Si", 0.375, 0.875, 0.2892], ["Si", 0.625, 0.125, 0.2892], ["Si", 0.875, 0.375, 0.2892], ["Si", 0.625, 0.625, 0.2892], ["Si", 0.875, 0.875, 0.2892], ["Si", 0.0, 0.0, 0.2479], ["Si", 0.25, 0.25, 0.2479], ["Si", 0.0, 0.5, 0.2479], ["Si", 0.25, 0.75, 0.2479], ["Si", 0.5, 0.0, 0.2479], ["Si", 0.75, 0.25, 0.2479], ["Si", 0.5, 0.5, 0.2479], ["Si", 0.75, 0.75, 0.2479], ["Si", 0.125, 0.375, 0.2066], ["Si", 0.375, 0.125, 0.2066], ["Si", 0.125, 0.875, 0.2066], ["Si", 0.375, 0.625, 0.2066], ["Si", 0.625, 0.375, 0.2066], ["Si", 0.875, 0.125, 0.2066], ["Si", 0.625, 0.875, 0.2066], ["Si", 0.875, 0.625, 0.2066], ["Si", 0.0, 0.25, 0.1653], ["Si", 0.25, 0.0, 0.1653], ["Si", 0.0, 0.75, 0.1653], ["Si", 0.25, 0.5, 0.1653], ["Si", 0.5, 0.25, 0.1653], ["Si", 0.75, 0.0, 0.1653], ["Si", 0.5, 0.75, 0.1653], ["Si", 0.75, 0.5, 0.1653], ["Si", 0.125, 0.125, 0.124], ["Si", 0.375, 0.375, 0.124], ["Si", 0.125, 0.625, 0.124], ["Si", 0.375, 0.875, 0.124], ["Si", 0.625, 0.125, 0.124], ["Si", 0.875, 0.375, 0.124], ["Si", 0.625, 0.625, 0.124], ["Si", 0.875, 0.875, 0.124], ["Si", 0.0016, 0.0019, 0.0822], ["Si", 0.2482, 0.2516, 0.0817], ["Si", 0.0037, 0.4996, 0.0811], ["Si", 0.2452, 0.7513, 0.0829], ["Si", 0.505, 1.0, 0.0833], ["Si", 0.7518, 0.2468, 0.0823], ["Si", 0.5058, 0.4989, 0.0835], ["Si", 0.7462, 0.7493, 0.0825], ["Si", 0.1318, 0.3791, 0.0369], ["Si", 0.3833, 0.1282, 0.0436], ["Si", 0.1233, 0.8772, 0.0399], ["Si", 0.3788, 0.6271, 0.0454], ["Si", 0.6313, 0.375, 0.0415], ["Si", 0.8806, 0.1276, 0.0398], ["Si", 0.6275, 0.878, 0.0399], ["Si", 0.8716, 0.6249, 0.042], ["Si", 0.9886, 0.2671, 0.9965], ["Si", 0.2774, 0.9869, 0.0039], ["Si", 0.9725, 0.7692, 0.0013], ["Si", 0.2887, 0.4899, 0.9995], ["Si", 0.485, 0.2733, 0.0013], ["Si", 0.7749, 0.9823, 0.9995], ["Si", 0.4737, 0.7724, 0.0035], ["Si", 0.7765, 0.4757, 0.9997], ["O", 0.8827, 0.0702, 0.7145], ["Si", 0.2977, 0.1585, 0.6464], ["O", 0.0869, 0.0928, 0.5887], ["Si", 0.8593, 0.7855, 0.6133], ["O", 0.1877, 0.7064, 0.7591], ["O", 0.1375, 0.5559, 0.5255], ["O", 0.6781, 0.5325, 0.5483], ["Si", 0.4334, 0.1611, 0.5614], ["Zr", 0.6874, 0.1581, 0.6097], ["Si", 0.1391, 0.1458, 0.8062], ["O", 0.633, 0.7125, 0.7162], ["O", 0.1857, 0.7267, 0.8978], ["O", 0.9303, 0.3036, 0.7128], ["Si", 0.2997, 0.9049, 0.6938], ["O", 0.6121, 0.0108, 0.633], ["Zr", 0.779, 0.4349, 0.9065], ["Si", 0.9583, 0.0275, 0.7545], ["Zr", 0.3732, 0.7007, 0.9179], ["O", 0.095, 0.9896, 0.9125], ["O", 0.2994, 0.0211, 0.6644], ["O", 0.3977, 0.252, 0.6664], ["Si", 0.3893, 0.3764, 0.6947], ["O", 0.5167, 0.5172, 0.8117], ["O", 0.7624, 0.2966, 0.5462], ["Si", 0.6491, 0.4494, 0.8072], ["Si", 0.5735, 0.2647, 0.7496], ["O", 0.7194, 0.0435, 0.9583], ["O", 0.3268, 0.1407, 0.598], ["O", 0.0396, 0.9047, 0.7479], ["O", 0.3505, 0.3663, 0.8496], ["Zr", 0.3774, 0.6546, 0.6405], ["O", 0.6247, 0.62, 0.4226], ["O", 0.0197, 0.2318, 0.5182], ["O", 0.3565, 0.5098, 0.5324], ["Si", 0.0888, 0.7744, 0.7301], ["O", 0.2901, 0.5882, 0.8191], ["O", 0.243, 0.0747, 0.966], ["O", 0.7731, 0.7809, 0.5716], ["O", 0.2231, 0.2002, 0.8985], ["O", 0.4799, 0.9816, 0.8017], ["O", 0.7278, 0.995, 0.5095], ["O", 0.4041, 0.5014, 0.6671], ["Zr", 0.0917, 0.344, 0.6891], ["Si", 0.2176, 0.3204, 0.8681], ["O", 0.5918, 0.0941, 0.893], ["O", 0.8394, 0.0955, 0.5808], ["Zr", 0.1017, 0.8796, 0.8624], ["Si", 0.7939, 0.4399, 0.5551], ["O", 0.878, 0.3812, 0.4239], ["Si", 0.9021, 0.5251, 0.638], ["O", 0.2589, 0.6178, 0.5972], ["O", 0.4717, 0.1571, 0.7487], ["O", 0.714, 0.5154, 0.957], ["O", 0.441, 0.8503, 0.89], ["O", 0.4286, 0.7461, 0.7794], ["Si", 0.5793, 0.9655, 0.5074], ["O", 0.4311, 0.5703, 0.8839], ["O", 0.335, 0.2069, 0.5278], ["O", 0.5473, 0.2142, 0.9609], ["O", 0.1215, 0.1288, 0.429], ["O", 0.8386, 0.4433, 0.6022], ["Zr", 0.0945, 0.5815, 0.9205], ["Zr", 0.8741, 0.8653, 0.4927], ["Si", 0.2885, 0.7205, 0.7955], ["O", 0.6865, 0.8752, 0.8317], ["O", 0.2387, 0.3316, 0.4556], ["O", 0.0362, 0.5259, 0.4576], ["O", 0.9632, 0.9875, 0.5307], ["O", 0.5396, 0.2389, 0.5837], ["O", 0.7741, 0.8089, 0.6525], ["O", 0.0211, 0.689, 0.9642], ["O", 0.5066, 0.3761, 0.7249], ["O", 0.367, 0.8732, 0.988], ["O", 0.2821, 0.1221, 0.7949], ["O", 0.7, 0.2208, 0.7298], ["Si", 0.8227, 0.2049, 0.7034], ["O", 0.1781, 0.8174, 0.691], ["O", 0.3292, 0.9554, 0.7388], ["Zr", 0.6173, 0.6988, 0.5588], ["O", 0.9323, 0.6579, 0.6175], ["O", 0.2383, 0.8283, 0.8249], ["O", 0.0907, 0.0367, 0.834], ["O", 0.5296, 0.7069, 0.6127], ["O", 0.7594, 0.7839, 0.4551], ["Si", 0.8275, 0.8629, 0.8117], ["O", 0.1638, 0.4333, 0.8932], ["Zr", 0.8513, 0.1646, 0.5144], ["O", 0.2539, 0.3843, 0.7152], ["Zr", 0.1664, 0.2209, 0.5539], ["O", 0.8876, 0.3767, 0.9846], ["O", 0.5602, 0.8201, 0.5185], ["O", 0.0339, 0.4693, 0.652], ["Zr", 0.7951, 0.6256, 0.7286], ["O", 0.9588, 0.8938, 0.6072], ["O", 0.5955, 0.9439, 0.7233], ["Si", 0.1462, 0.1163, 0.931], ["O", 0.9344, 0.8206, 0.8423], ["O", 0.2573, 0.5708, 0.9586], ["O", 0.3847, 0.3785, 0.9875], ["O", 0.81, 0.536, 0.6761], ["O", 0.408, 0.8131, 0.6754], ["O", 0.5068, 0.0414, 0.5431], ["Zr", 0.2923, 0.4994, 0.4748], ["O", 0.7743, 0.2038, 0.4608], ["Si", 0.2364, 0.517, 0.5617], ["Zr", 0.5901, 0.8198, 0.7662], ["O", 0.9744, 0.6854, 0.7215], ["O", 0.1636, 0.2167, 0.6549], ["O", 0.8605, 0.9948, 0.7907], ["O", 0.5012, 0.7008, 0.9616], ["O", 0.6112, 0.3087, 0.7948], ["O", 0.252, 0.6628, 0.45], ["O", 0.7328, 0.5124, 0.7719], ["O", 0.0523, 0.1408, 0.7656], ["O", 0.9552, 0.9616, 0.4503], ["O", 0.9328, 0.5188, 0.9022], ["Si", 0.0028, 0.5721, 0.5037], ["O", 0.3733, 0.8636, 0.4275], ["O", 0.7117, 0.4529, 0.8515], ["O", 0.8739, 0.8755, 0.9866], ["O", 0.7782, 0.216, 0.6567], ["O", 0.4536, 0.4791, 0.4505], ["O", 0.9653, 0.7131, 0.5054], ["Si", 0.9671, 0.0142, 0.5793], ["O", 0.7829, 0.7693, 0.7754], ["O", 0.7535, 0.2568, 0.9192], ["O", 0.1342, 0.2775, 0.8291], ["O", 0.043, 0.2024, 0.9551], ["O", 0.9033, 0.4844, 0.5249], ["Si", 0.6556, 0.1553, 0.9328], ["Zr", 0.6079, 0.8649, 0.6699], ["Si", 0.3967, 0.5065, 0.8404], ["O", 0.53, 0.0047, 0.4628], ["Zr", 0.5427, 0.9581, 0.8591], ["Si", 0.3888, 0.0547, 0.7703], ["O", 0.1899, 0.3859, 0.5784]]}, "structure_after_r2scan": {"lattice_angstrom": [[10.88, 0.0, 0.0], [0.0, 10.88, 0.0], [0.0, 0.0, 32.912]], "sites_fractional": [["Si", 0.0245, 0.0226, 0.4107], ["Si", 0.2143, 0.2405, 0.4152], ["Si", 0.9772, 0.482, 0.4119], ["Si", 0.2787, 0.7527, 0.4111], ["Si", 0.4712, 0.9695, 0.417], ["Si", 0.7829, 0.2646, 0.4143], ["Si", 0.5197, 0.5182, 0.4081], ["Si", 0.7168, 0.7275, 0.4103], ["Si", 0.12, 0.3771, 0.3704], ["Si", 0.3712, 0.128, 0.3789], ["Si", 0.1295, 0.8692, 0.3745], ["Si", 0.3821, 0.6243, 0.3664], ["Si", 0.6286, 0.365, 0.3745], ["Si", 0.8802, 0.1253, 0.3704], ["Si", 0.6179, 0.8783, 0.3723], ["Si", 0.8722, 0.6283, 0.3728], ["Si", 0.9994, 0.2512, 0.3286], ["Si", 0.2521, 0.0008, 0.3328], ["Si", 0.0005, 0.7509, 0.3316], ["Si", 0.249, 0.4991, 0.3297], ["Si", 0.4977, 0.2458, 0.333], ["Si", 0.7491, 0.0001, 0.3312], ["Si", 0.5031, 0.7542, 0.328], ["Si", 0.7493, 0.4968, 0.3315], ["Si", 0.125, 0.125, 0.2892], ["Si", 0.375, 0.375, 0.2892], ["Si", 0.125, 0.625, 0.2892], ["Si", 0.375, 0.875, 0.2892], ["Si", 0.625, 0.125, 0.2892], ["Si", 0.875, 0.375, 0.2892], ["Si", 0.625, 0.625, 0.2892], ["Si", 0.875, 0.875, 0.2892], ["Si", 0.0, 0.0, 0.2479], ["Si", 0.25, 0.25, 0.2479], ["Si", 0.0, 0.5, 0.2479], ["Si", 0.25, 0.75, 0.2479], ["Si", 0.5, 0.0, 0.2479], ["Si", 0.75, 0.25, 0.2479], ["Si", 0.5, 0.5, 0.2479], ["Si", 0.75, 0.75, 0.2479], ["Si", 0.125, 0.375, 0.2066], ["Si", 0.375, 0.125, 0.2066], ["Si", 0.125, 0.875, 0.2066], ["Si", 0.375, 0.625, 0.2066], ["Si", 0.625, 0.375, 0.2066], ["Si", 0.875, 0.125, 0.2066], ["Si", 0.625, 0.875, 0.2066], ["Si", 0.875, 0.625, 0.2066], ["Si", 0.0, 0.25, 0.1653], ["Si", 0.25, 0.0, 0.1653], ["Si", 0.0, 0.75, 0.1653], ["Si", 0.25, 0.5, 0.1653], ["Si", 0.5, 0.25, 0.1653], ["Si", 0.75, 0.0, 0.1653], ["Si", 0.5, 0.75, 0.1653], ["Si", 0.75, 0.5, 0.1653], ["Si", 0.125, 0.125, 0.124], ["Si", 0.375, 0.375, 0.124], ["Si", 0.125, 0.625, 0.124], ["Si", 0.375, 0.875, 0.124], ["Si", 0.625, 0.125, 0.124], ["Si", 0.875, 0.375, 0.124], ["Si", 0.625, 0.625, 0.124], ["Si", 0.875, 0.875, 0.124], ["Si", 0.0014, 0.0014, 0.0822], ["Si", 0.2477, 0.2515, 0.0817], ["Si", 0.0023, 0.4996, 0.0812], ["Si", 0.2452, 0.7509, 0.0828], ["Si", 0.504, 0.0001, 0.083], ["Si", 0.7509, 0.2469, 0.0824], ["Si", 0.5049, 0.4991, 0.0834], ["Si", 0.7452, 0.7491, 0.0825], ["Si", 0.1287, 0.3778, 0.0368], ["Si", 0.3804, 0.1269, 0.0431], ["Si", 0.1213, 0.8752, 0.0396], ["Si", 0.3768, 0.6256, 0.0449], ["Si", 0.6283, 0.3729, 0.0413], ["Si", 0.8781, 0.1263, 0.0399], ["Si", 0.6247, 0.876, 0.0394], ["Si", 0.8686, 0.6229, 0.0419], ["Si", 0.9845, 0.2657, 0.9968], ["Si", 0.2743, 0.9848, 0.0038], ["Si", 0.9684, 0.7682, 0.0019], ["Si", 0.2853, 0.4869, 0.9998], ["Si", 0.4815, 0.2717, 0.0011], ["Si", 0.7726, 0.9809, 0.0], ["Si", 0.4707, 0.7702, 0.0027], ["Si", 0.7731, 0.4731, 0.9996], ["O", 0.8684, 0.0643, 0.7142], ["Si", 0.2845, 0.1536, 0.645], ["O", 0.0742, 0.0955, 0.588], ["Si", 0.8485, 0.7869, 0.6163], ["O", 0.1737, 0.7028, 0.7582], ["O", 0.128, 0.5564, 0.5256], ["O", 0.6702, 0.5347, 0.5491], ["Si", 0.4234, 0.1591, 0.5607], ["Zr", 0.6708, 0.1477, 0.6097], ["Si", 0.1236, 0.1405, 0.8065], ["O", 0.6159, 0.7051, 0.7165], ["O", 0.1723, 0.7213, 0.8977], ["O", 0.9168, 0.2979, 0.7106], ["Si", 0.2833, 0.9019, 0.6934], ["O", 0.598, 0.9987, 0.6324], ["Zr", 0.7697, 0.4312, 0.9062], ["Si", 0.9418, 0.0231, 0.755], ["Zr", 0.361, 0.6957, 0.9185], ["O", 0.0838, 0.987, 0.9122], ["O", 0.2827, 0.0163, 0.6631], ["O", 0.3861, 0.2449, 0.6653], ["Si", 0.3783, 0.3697, 0.6935], ["O", 0.5023, 0.5145, 0.8112], ["O", 0.7539, 0.3, 0.5436], ["Si", 0.635, 0.4464, 0.8072], ["Si", 0.561, 0.2602, 0.7497], ["O", 0.7158, 0.0418, 0.9587], ["O", 0.3168, 0.1343, 0.5969], ["O", 0.0216, 0.8993, 0.7488], ["O", 0.3366, 0.3609, 0.8479], ["Zr", 0.365, 0.6498, 0.6407], ["O", 0.6211, 0.6187, 0.4231], ["O", 0.0089, 0.2298, 0.5161], ["O", 0.3479, 0.5067, 0.5317], ["Si", 0.0729, 0.7712, 0.73], ["O", 0.2745, 0.5817, 0.8178], ["O", 0.2386, 0.0689, 0.9648], ["O", 0.7576, 0.7808, 0.5761], ["O", 0.214, 0.1941, 0.8976], ["O", 0.463, 0.9769, 0.8015], ["O", 0.7206, 0.994, 0.5092], ["O", 0.393, 0.4934, 0.6653], ["Zr", 0.0798, 0.3405, 0.6886], ["Si", 0.2053, 0.3151, 0.868], ["O", 0.5845, 0.0851, 0.8938], ["O", 0.8263, 0.0976, 0.5807], ["Zr", 0.0866, 0.8731, 0.8636], ["Si", 0.787, 0.4419, 0.5537], ["O", 0.8757, 0.3791, 0.4244], ["Si", 0.8941, 0.5249, 0.6375], ["O", 0.2508, 0.614, 0.5966], ["O", 0.4609, 0.1512, 0.7485], ["O", 0.7084, 0.5117, 0.9567], ["O", 0.4252, 0.8448, 0.8882], ["O", 0.4115, 0.7416, 0.7787], ["Si", 0.5728, 0.9644, 0.5069], ["O", 0.4153, 0.5664, 0.8831], ["O", 0.3266, 0.2056, 0.5269], ["O", 0.5411, 0.2121, 0.9602], ["O", 0.1204, 0.1277, 0.4281], ["O", 0.8366, 0.4445, 0.6003], ["Zr", 0.0836, 0.5758, 0.9217], ["Zr", 0.8694, 0.8671, 0.4906], ["Si", 0.272, 0.7154, 0.7954], ["O", 0.6687, 0.8687, 0.8302], ["O", 0.2346, 0.3287, 0.455], ["O", 0.0332, 0.5258, 0.4567], ["O", 0.9518, 0.9851, 0.5316], ["O", 0.5281, 0.237, 0.5839], ["O", 0.7653, 0.8047, 0.6565], ["O", 0.0124, 0.6873, 0.9638], ["O", 0.496, 0.3693, 0.7234], ["O", 0.3642, 0.8719, 0.9872], ["O", 0.2655, 0.1221, 0.7925], ["O", 0.6901, 0.218, 0.7312], ["Si", 0.8083, 0.1987, 0.703], ["O", 0.1596, 0.8178, 0.6909], ["O", 0.3153, 0.9534, 0.738], ["Zr", 0.6061, 0.6989, 0.5601], ["O", 0.9247, 0.6607, 0.619], ["O", 0.2217, 0.8225, 0.8246], ["O", 0.0794, 0.0282, 0.8334], ["O", 0.5196, 0.7054, 0.615], ["O", 0.7546, 0.7858, 0.4537], ["Si", 0.8115, 0.8579, 0.8115], ["O", 0.1541, 0.4285, 0.8931], ["Zr", 0.8392, 0.1652, 0.5126], ["O", 0.2435, 0.3781, 0.7143], ["Zr", 0.1549, 0.2184, 0.5513], ["O", 0.884, 0.375, 0.9835], ["O", 0.5536, 0.8195, 0.5189], ["O", 0.0256, 0.4679, 0.6515], ["Zr", 0.7806, 0.621, 0.7278], ["O", 0.944, 0.899, 0.6096], ["O", 0.579, 0.936, 0.7231], ["Si", 0.1386, 0.1123, 0.9313], ["O", 0.9177, 0.8169, 0.8424], ["O", 0.2494, 0.5668, 0.9586], ["O", 0.3819, 0.3772, 0.9865], ["O", 0.7986, 0.5321, 0.6749], ["O", 0.3908, 0.8081, 0.6759], ["O", 0.5012, 0.0416, 0.5427], ["Zr", 0.2858, 0.4975, 0.4732], ["O", 0.7651, 0.2019, 0.4589], ["Si", 0.2276, 0.5137, 0.5606], ["Zr", 0.5737, 0.8138, 0.7667], ["O", 0.9608, 0.6799, 0.7208], ["O", 0.1517, 0.2152, 0.6536], ["O", 0.8428, 0.9912, 0.7908], ["O", 0.4945, 0.6997, 0.9598], ["O", 0.5961, 0.3059, 0.7948], ["O", 0.2472, 0.6624, 0.4492], ["O", 0.7179, 0.5076, 0.771], ["O", 0.0341, 0.1371, 0.7663], ["O", 0.9519, 0.9676, 0.4501], ["O", 0.9236, 0.5152, 0.9012], ["Si", 0.9963, 0.5735, 0.5023], ["O", 0.3706, 0.862, 0.4273], ["O", 0.6995, 0.4513, 0.8511], ["O", 0.8714, 0.8749, 0.986], ["O", 0.7592, 0.208, 0.6568], ["O", 0.4464, 0.4772, 0.4489], ["O", 0.9597, 0.7151, 0.5043], ["Si", 0.9536, 0.0159, 0.5797], ["O", 0.7694, 0.7656, 0.7743], ["O", 0.7452, 0.2524, 0.9176], ["O", 0.1183, 0.2714, 0.8297], ["O", 0.0377, 0.2002, 0.955], ["O", 0.8925, 0.4878, 0.5223], ["Si", 0.6493, 0.1506, 0.933], ["Zr", 0.5932, 0.8545, 0.6703], ["Si", 0.3817, 0.502, 0.8398], ["O", 0.5236, 0.0044, 0.4625], ["Zr", 0.5276, 0.9544, 0.8592], ["Si", 0.3743, 0.0514, 0.77], ["O", 0.1799, 0.3821, 0.5769]]}, "definitions": "The barrier for holes is the channel's valence edge less the insulator's, and that for electrons is the insulator's conduction edge less the channel's. By our own rule, the glass's valence edge passes over one filled level for every 20 anions, which in oxides usually puts it 0.2 to 0.7 eV under the highest, and with nitrogen can put it further. Its conduction edge passes over up to as many empty levels that are spread over fewer than ten atoms.", "run_times": ["r²SCAN and HSE06 on the channel's crystal in our DFT code (8 atoms): 26 s on 16 vCPUs (Intel Xeon).", "melt, quench and vibrations of the glass with PET-MAD, 6 runs (105 atoms): 914 to 1,838 s each on 4 vCPUs (AMD EPYC, Intel Xeon).", "r²SCAN relaxation of the glass in our DFT code, 6 runs (105 atoms): 167 to 313 s each on 16 vCPUs (AMD EPYC).", "levels of the glass in our DFT code, once with HSE06 and twice with dielectric-dependent PBE0, 6 runs (105 atoms): 193 to 270 s each on 16 vCPUs (AMD EPYC).", "melt and quench of the insulator on the channel with PET-MAD, 10 runs (224 atoms): 1,053 to 1,274 s each on 16 vCPUs (AMD EPYC).", "r²SCAN relaxation of the stack in our DFT code, 10 runs (224 atoms): 107 to 397 s each on 16 vCPUs (AMD EPYC, Intel Xeon)."]}